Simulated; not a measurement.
{"material": "amorphous Hf₁O₁.₂₂N₀.₅₂ on 4H-SiC", "family": "amorphous insulators on GaN and silicon carbide", "design": {"channel": "4H-SiC", "host": "Hf", "guest": "Hf", "share": 0.2, "nitrogen": 0.3}, "what": "one periodic stack of amorphous Hf₁O₁.₂₂N₀.₅₂ and 4H-SiC(0001), with two interfaces", "formula": "Hf36C120H24N22O51Si120", "method": "Quenched from the melt with the learned potential PET-MAD, and partly relaxed in r²SCAN with the channel's inner planes held. The barriers use this stack's line-up, HSE06 edges for the channel, and dielectric-dependent PBE0 edges for the vibrating glass. The channel is two mirrored halves, whose backs are capped with hydrogen and face each other across a gap.", "check_against_measurements": {"summary": "Barriers for holes were compared with 18 photoemission values from three groups, mostly of simple oxides on GaN. A change of insulator within one group's values was 0.63 eV off, against 1.03 eV for predicting no change, but among the metal oxides alone it was hardly better than predicting no change. Barriers for electrons failed the same check (1.6 eV off, no better than no change), and oxynitrides, the interface's own dipole and the other properties are unchecked.", "properties": {"barrier for holes": {"bar": "missed, with an error in a change of 0.63 eV, where 0.5 was allowed and predicting no change gives 1.03", "least_change_taken_as_resolved": "0.65 eV"}}, "failed": {"barrier for electrons": "an error in a change of 1.63 eV, against a bar of 0.50 and 1.60 for predicting no change"}}, "known_limit": "Against 12 measured cases on GaN and SiC, ten of this method's conduction edges were within about 0.8 eV, as often high as low. MgO's was about 3 eV too low, and that of an oxide of Al and Ti 1.5 eV too high. So a change in the barrier for electrons between insulators was no better than predicting none.", "caveats": ["By our own rule, a cell is partly crystallised if its cations' strongest Bragg peak is over half a perfect crystal's. Glassy ones have 0.15 to 0.4 of it, and some lie between.", "The hybrid's gaps of these glasses can miss those of real films by about 2 eV either way. Silica's is 9.9 eV against a measured 8.9 (Afanas'ev and Stesmans, 2000), and MgO's barriers on GaN are 2.3 eV for holes and 0.1 for electrons, against a measured 1.2 and 2.8 (Supardan and colleagues, 2019)."], "against_photoemission": "This very pair wasn't compared. In the check's HfO₂ on 4H-SiC, the insulator's conduction edge over the channel's valence edge is 0.23 eV above one group's measured value, and the barrier for holes is 0.57 eV above one group's measured value. Nitrogen moves the valence edge, and this design may miss by another amount.", "quench_ps": 13.8, "partly_crystallised": false, "strongest_bragg_peak_of_the_cations": 0.308, "barriers_ev": {"electrons": 0.514, "holes": 0.659}, "r2scan_gap_at_one_k_point_ev": 1.428, "largest_force_left_ev_angstrom": 0.038, "structure_from_learned_potential": {"lattice_angstrom": [[9.228, 5.328, 0.0], [-9.228, 5.328, 0.0], [0.0, 0.0, 44.024]], "sites_fractional": [["Si", 0.0005, 0.5005, 0.6208], ["Si", 0.1667, 0.8314, 0.6225], ["Si", 0.0032, 0.0015, 0.6221], ["Si", 0.1663, 0.3329, 0.6214], ["Si", 0.329, 0.6641, 0.6236], ["Si", 0.3288, 0.163, 0.6224], ["Si", 0.5004, 0.5023, 0.622], ["Si", 0.6667, 0.8357, 0.6252], ["Si", 0.5001, 0.0026, 0.6235], ["Si", 0.6692, 0.3356, 0.6217], ["Si", 0.8345, 0.6685, 0.6224], ["Si", 0.8357, 0.1669, 0.6244], ["C", 0.167, 0.6659, 0.6077], ["C", 0.3337, 0.9996, 0.6083], ["C", 0.1672, 0.1667, 0.6073], ["C", 0.3343, 0.5017, 0.6081], ["C", 0.4985, 0.8334, 0.6103], ["C", 0.4991, 0.3328, 0.6094], ["C", 0.6669, 0.669, 0.6088], ["C", 0.8339, 0.0002, 0.6095], ["C", 0.6687, 0.1676, 0.6089], ["C", 0.8337, 0.5016, 0.6079], ["C", 0.0008, 0.8338, 0.6082], ["C", 0.9984, 0.3326, 0.608], ["Si", 0.167, 0.6666, 0.565], ["Si", 0.3334, 0.9999, 0.5654], ["Si", 0.1667, 0.1664, 0.5649], ["Si", 0.3338, 0.5008, 0.5653], ["Si", 0.4996, 0.8332, 0.5662], ["Si", 0.4996, 0.3331, 0.5655], ["Si", 0.6667, 0.6678, 0.5656], ["Si", 0.833, 1.0, 0.566], ["Si", 0.6672, 0.1666, 0.5656], ["Si", 0.8333, 0.5003, 0.565], ["Si", 1.0, 0.8335, 0.5653], ["Si", 0.9992, 0.3326, 0.5652], ["C", 0.1667, 0.5, 0.5511], ["C", 0.3333, 0.8333, 0.5511], ["C", 0.1667, 1.0, 0.5511], ["C", 0.3333, 0.3333, 0.5511], ["C", 0.5, 0.6667, 0.5511], ["C", 0.5, 0.1667, 0.5511], ["C", 0.6667, 0.5, 0.5511], ["C", 0.8333, 0.8333, 0.5511], ["C", 0.6667, 1.0, 0.5511], ["C", 0.8333, 0.3333, 0.5511], ["C", 0.0, 0.6667, 0.5511], ["C", 0.0, 0.1667, 0.5511], ["Si", 0.1667, 0.5, 0.5081], ["Si", 0.3333, 0.8333, 0.5081], ["Si", 0.1667, 1.0, 0.5081], ["Si", 0.3333, 0.3333, 0.5081], ["Si", 0.5, 0.6667, 0.5081], ["Si", 0.5, 0.1667, 0.5081], ["Si", 0.6667, 0.5, 0.5081], ["Si", 0.8333, 0.8333, 0.5081], ["Si", 0.6667, 1.0, 0.5081], ["Si", 0.8333, 0.3333, 0.5081], ["Si", 0.0, 0.6667, 0.5081], ["Si", 0.0, 0.1667, 0.5081], ["C", 0.1667, 0.6667, 0.4938], ["C", 0.3333, 0.0, 0.4938], ["C", 0.1667, 0.1667, 0.4938], ["C", 0.3333, 0.5, 0.4938], ["C", 0.5, 0.8333, 0.4938], ["C", 0.5, 0.3333, 0.4938], ["C", 0.6667, 0.6667, 0.4938], ["C", 0.8333, 0.0, 0.4938], ["C", 0.6667, 0.1667, 0.4938], ["C", 0.8333, 0.5, 0.4938], ["C", 0.0, 0.8333, 0.4938], ["C", 0.0, 0.3333, 0.4938], ["Si", 0.1667, 0.6667, 0.4509], ["Si", 0.3333, 0.0, 0.4509], ["Si", 0.1667, 0.1667, 0.4509], ["Si", 0.3333, 0.5, 0.4509], ["Si", 0.5, 0.8333, 0.4509], ["Si", 0.5, 0.3333, 0.4509], ["Si", 0.6667, 0.6667, 0.4509], ["Si", 0.8333, 0.0, 0.4509], ["Si", 0.6667, 0.1667, 0.4509], ["Si", 0.8333, 0.5, 0.4509], ["Si", 0.0, 0.8333, 0.4509], ["Si", 0.0, 0.3333, 0.4509], ["C", 1.0, 0.5, 0.4367], ["C", 0.1667, 0.8333, 0.4367], ["C", 0.0, 0.0, 0.4367], ["C", 0.1667, 0.3333, 0.4367], ["C", 0.3333, 0.6667, 0.4367], ["C", 0.3333, 0.1667, 0.4367], ["C", 0.5, 0.5, 0.4367], ["C", 0.6667, 0.8333, 0.4367], ["C", 0.5, 1.0, 0.4367], ["C", 0.6667, 0.3333, 0.4367], ["C", 0.8333, 0.6667, 0.4367], ["C", 0.8333, 0.1667, 0.4367], ["Si", 1.0, 0.5, 0.3937], ["Si", 0.1667, 0.8333, 0.3937], ["Si", 0.0, 0.0, 0.3937], ["Si", 0.1667, 0.3333, 0.3937], ["Si", 0.3333, 0.6667, 0.3937], ["Si", 0.3333, 0.1667, 0.3937], ["Si", 0.5, 0.5, 0.3937], ["Si", 0.6667, 0.8333, 0.3937], ["Si", 0.5, 1.0, 0.3937], ["Si", 0.6667, 0.3333, 0.3937], ["Si", 0.8333, 0.6667, 0.3937], ["Si", 0.8333, 0.1667, 0.3937], ["C", 0.1667, 0.6667, 0.3794], ["C", 0.3333, 0.0, 0.3794], ["C", 0.1667, 0.1667, 0.3794], ["C", 0.3333, 0.5, 0.3794], ["C", 0.5, 0.8333, 0.3794], ["C", 0.5, 0.3333, 0.3794], ["C", 0.6667, 0.6667, 0.3794], ["C", 0.8333, 0.0, 0.3794], ["C", 0.6667, 0.1667, 0.3794], ["C", 0.8333, 0.5, 0.3794], ["C", 0.0, 0.8333, 0.3794], ["C", 0.0, 0.3333, 0.3794], ["H", 0.1667, 0.6667, 0.3551], ["H", 0.3333, 0.0, 0.3551], ["H", 0.1667, 0.1667, 0.3551], ["H", 0.3333, 0.5, 0.3551], ["H", 0.5, 0.8333, 0.3551], ["H", 0.5, 0.3333, 0.3551], ["H", 0.6667, 0.6667, 0.3551], ["H", 0.8333, 0.0, 0.3551], ["H", 0.6667, 0.1667, 0.3551], ["H", 0.8333, 0.5, 0.3551], ["H", 0.0, 0.8333, 0.3551], ["H", 0.0, 0.3333, 0.3551], ["Si", 0.0006, 0.5028, 0.9996], ["Si", 0.1688, 0.8365, 0.9993], ["Si", 0.0029, 0.0015, 0.9996], ["Si", 0.1665, 0.3393, 0.0013], ["Si", 0.3326, 0.6704, 0.0016], ["Si", 0.3274, 0.1715, 0.9969], ["Si", 0.4968, 0.5044, 0.9988], ["Si", 0.6663, 0.8344, 0.0082], ["Si", 0.5006, 0.0065, 0.9994], ["Si", 0.668, 0.3361, 0.9989], ["Si", 0.8378, 0.6711, 0.9996], ["Si", 0.8315, 0.1681, 0.0011], ["C", 0.1662, 0.6687, 0.0145], ["C", 0.3337, 0.0062, 0.0131], ["C", 0.1641, 0.1699, 0.0142], ["C", 0.3332, 0.5044, 0.0151], ["C", 0.5004, 0.8377, 0.0145], ["C", 0.4988, 0.3361, 0.0119], ["C", 0.6684, 0.6676, 0.0142], ["C", 0.8349, 0.0013, 0.0139], ["C", 0.6659, 0.1691, 0.0145], ["C", 0.8337, 0.5035, 0.0138], ["C", 0.0017, 0.8363, 0.0141], ["C", 0.9985, 0.3354, 0.0147], ["Si", 0.166, 0.6667, 0.0572], ["Si", 0.3335, 0.0021, 0.0564], ["Si", 0.1667, 0.167, 0.057], ["Si", 0.3329, 0.5001, 0.0576], ["Si", 0.4995, 0.8342, 0.0582], ["Si", 0.4992, 0.3331, 0.056], ["Si", 0.667, 0.6658, 0.0579], ["Si", 0.8345, 0.0008, 0.0581], ["Si", 0.6661, 0.1676, 0.0572], ["Si", 0.8336, 0.5006, 0.0568], ["Si", 0.0009, 0.8338, 0.0571], ["Si", 0.9998, 0.3342, 0.0574], ["C", 0.1667, 0.5, 0.0714], ["C", 0.3333, 0.8333, 0.0714], ["C", 0.1667, 1.0, 0.0714], ["C", 0.3333, 0.3333, 0.0714], ["C", 0.5, 0.6667, 0.0714], ["C", 0.5, 0.1667, 0.0714], ["C", 0.6667, 0.5, 0.0714], ["C", 0.8333, 0.8333, 0.0714], ["C", 0.6667, 1.0, 0.0714], ["C", 0.8333, 0.3333, 0.0714], ["C", 0.0, 0.6667, 0.0714], ["C", 0.0, 0.1667, 0.0714], ["Si", 0.1667, 0.5, 0.1144], ["Si", 0.3333, 0.8333, 0.1144], ["Si", 0.1667, 1.0, 0.1144], ["Si", 0.3333, 0.3333, 0.1144], ["Si", 0.5, 0.6667, 0.1144], ["Si", 0.5, 0.1667, 0.1144], ["Si", 0.6667, 0.5, 0.1144], ["Si", 0.8333, 0.8333, 0.1144], ["Si", 0.6667, 1.0, 0.1144], ["Si", 0.8333, 0.3333, 0.1144], ["Si", 0.0, 0.6667, 0.1144], ["Si", 0.0, 0.1667, 0.1144], ["C", 0.1667, 0.6667, 0.1287], ["C", 0.3333, 0.0, 0.1287], ["C", 0.1667, 0.1667, 0.1287], ["C", 0.3333, 0.5, 0.1287], ["C", 0.5, 0.8333, 0.1287], ["C", 0.5, 0.3333, 0.1287], ["C", 0.6667, 0.6667, 0.1287], ["C", 0.8333, 0.0, 0.1287], ["C", 0.6667, 0.1667, 0.1287], ["C", 0.8333, 0.5, 0.1287], ["C", 0.0, 0.8333, 0.1287], ["C", 0.0, 0.3333, 0.1287], ["Si", 0.1667, 0.6667, 0.1716], ["Si", 0.3333, 0.0, 0.1716], ["Si", 0.1667, 0.1667, 0.1716], ["Si", 0.3333, 0.5, 0.1716], ["Si", 0.5, 0.8333, 0.1716], ["Si", 0.5, 0.3333, 0.1716], ["Si", 0.6667, 0.6667, 0.1716], ["Si", 0.8333, 0.0, 0.1716], ["Si", 0.6667, 0.1667, 0.1716], ["Si", 0.8333, 0.5, 0.1716], ["Si", 0.0, 0.8333, 0.1716], ["Si", 0.0, 0.3333, 0.1716], ["C", 1.0, 0.5, 0.1858], ["C", 0.1667, 0.8333, 0.1858], ["C", 0.0, 0.0, 0.1858], ["C", 0.1667, 0.3333, 0.1858], ["C", 0.3333, 0.6667, 0.1858], ["C", 0.3333, 0.1667, 0.1858], ["C", 0.5, 0.5, 0.1858], ["C", 0.6667, 0.8333, 0.1858], ["C", 0.5, 1.0, 0.1858], ["C", 0.6667, 0.3333, 0.1858], ["C", 0.8333, 0.6667, 0.1858], ["C", 0.8333, 0.1667, 0.1858], ["Si", 1.0, 0.5, 0.2288], ["Si", 0.1667, 0.8333, 0.2288], ["Si", 0.0, 0.0, 0.2288], ["Si", 0.1667, 0.3333, 0.2288], ["Si", 0.3333, 0.6667, 0.2288], ["Si", 0.3333, 0.1667, 0.2288], ["Si", 0.5, 0.5, 0.2288], ["Si", 0.6667, 0.8333, 0.2288], ["Si", 0.5, 1.0, 0.2288], ["Si", 0.6667, 0.3333, 0.2288], ["Si", 0.8333, 0.6667, 0.2288], ["Si", 0.8333, 0.1667, 0.2288], ["C", 0.1667, 0.6667, 0.2431], ["C", 0.3333, 0.0, 0.2431], ["C", 0.1667, 0.1667, 0.2431], ["C", 0.3333, 0.5, 0.2431], ["C", 0.5, 0.8333, 0.2431], ["C", 0.5, 0.3333, 0.2431], ["C", 0.6667, 0.6667, 0.2431], ["C", 0.8333, 0.0, 0.2431], ["C", 0.6667, 0.1667, 0.2431], ["C", 0.8333, 0.5, 0.2431], ["C", 0.0, 0.8333, 0.2431], ["C", 0.0, 0.3333, 0.2431], ["H", 0.1667, 0.6667, 0.2674], ["H", 0.3333, 0.0, 0.2674], ["H", 0.1667, 0.1667, 0.2674], ["H", 0.3333, 0.5, 0.2674], ["H", 0.5, 0.8333, 0.2674], ["H", 0.5, 0.3333, 0.2674], ["H", 0.6667, 0.6667, 0.2674], ["H", 0.8333, 0.0, 0.2674], ["H", 0.6667, 0.1667, 0.2674], ["H", 0.8333, 0.5, 0.2674], ["H", 0.0, 0.8333, 0.2674], ["H", 0.0, 0.3333, 0.2674], ["O", 0.4047, 0.3447, 0.7841], ["Hf", 0.8811, 0.9786, 0.7526], ["Hf", 0.0222, 0.8354, 0.9315], ["Hf", 0.6622, 0.6255, 0.93], ["Hf", 0.1442, 0.9572, 0.69], ["Hf", 0.7822, 0.4927, 0.8683], ["O", 0.0063, 0.0011, 0.9618], ["Hf", 0.1947, 0.2874, 0.8039], ["N", 0.1702, 0.833, 0.9608], ["O", 0.2622, 0.6064, 0.7202], ["O", 0.7616, 0.6308, 0.7239], ["Hf", 0.4976, 0.2135, 0.6897], ["Hf", 0.8634, 0.8356, 0.869], ["O", 0.9545, 0.6675, 0.8989], ["N", 0.8258, 0.6711, 0.8402], ["N", 0.8403, 0.1677, 0.6646], ["O", 0.3047, 0.705, 0.8468], ["N", 0.0127, 0.0024, 0.8429], ["N", 0.1967, 0.326, 0.7183], ["O", 0.1737, 0.3538, 0.9637], ["Hf", 0.0907, 0.408, 0.7406], ["N", 0.4957, 0.5315, 0.9612], ["N", 0.5433, 0.1622, 0.7718], ["O", 0.6053, 0.3432, 0.8432], ["O", 0.3841, 0.8251, 0.7761], ["N", 0.1673, 0.3308, 0.6593], ["O", 0.5111, 0.0202, 0.661], ["O", 0.5024, 0.9323, 0.8951], ["O", 0.4864, 0.5598, 0.8446], ["O", 0.6759, 0.3406, 0.66], ["Hf", 0.3713, 0.9921, 0.7524], ["N", 0.6563, 0.191, 0.7119], ["O", 0.5012, 0.6008, 0.7171], ["Hf", 0.4495, 0.3933, 0.8748], ["O", 0.8414, 0.6833, 0.9621], ["N", 0.1634, 0.8222, 0.6609], ["Hf", 0.8557, 0.0508, 0.8223], ["O", 0.5154, 0.3665, 0.7151], ["N", 0.0293, 0.2867, 0.8307], ["O", 0.3378, 0.6861, 0.9643], ["O", 0.4954, 0.9931, 0.9626], ["O", 0.7569, 0.1249, 0.8532], ["O", 0.7689, 0.0676, 0.7815], ["Hf", 0.6451, 0.9937, 0.6915], ["Hf", 0.6798, 0.6738, 0.6859], ["Hf", 0.5724, 0.1297, 0.8752], ["O", 0.9945, 0.4903, 0.9624], ["N", 0.6388, 0.4881, 0.8976], ["Hf", 0.8383, 0.3384, 0.6883], ["O", 0.0419, 0.1094, 0.7843], ["O", 0.0018, 0.0004, 0.715], ["N", 0.1868, 0.4576, 0.7831], ["O", 0.2882, 0.3516, 0.9064], ["O", 0.3062, 0.6451, 0.6616], ["O", 0.8119, 0.8646, 0.7961], ["Hf", 0.9219, 0.6367, 0.7502], ["O", 0.4565, 0.9009, 0.7194], ["O", 0.504, 0.5113, 0.6606], ["Hf", 0.3416, 0.8493, 0.9349], ["O", 0.2464, 0.6494, 0.9096], ["Hf", 0.6611, 0.6669, 0.8145], ["Hf", 0.8443, 0.3217, 0.9394], ["N", 0.6664, 0.8395, 0.6648], ["Hf", 0.4981, 0.7556, 0.8698], ["Hf", 0.3191, 0.4778, 0.6877], ["Hf", 0.0294, 0.874, 0.8058], ["Hf", 0.14, 0.6978, 0.8767], ["Hf", 0.9345, 0.289, 0.8724], ["O", 0.022, 0.0118, 0.6595], ["O", 0.5343, 0.6499, 0.7756], ["Hf", 0.3047, 0.8587, 0.8165], ["O", 0.1103, 0.7888, 0.7204], ["N", 0.7728, 0.3113, 0.8947], ["Hf", 0.3372, 0.5348, 0.9336], ["O", 0.6875, 0.3331, 0.9622], ["O", 0.3215, 0.148, 0.6601], ["O", 0.9913, 0.5003, 0.8557], ["O", 0.8881, 0.3915, 0.7774], ["O", 0.0573, 0.677, 0.7924], ["N", 0.9065, 0.2007, 0.7275], ["N", 0.9675, 0.4995, 0.7196], ["Hf", 0.1393, 0.6586, 0.6898], ["O", 0.4179, 0.1828, 0.8887], ["O", 0.3044, 0.2368, 0.84], ["Hf", 0.5537, 0.4892, 0.752], ["Hf", 0.1403, 0.1869, 0.9342], ["O", 0.8285, 0.1613, 0.9643], ["Hf", 0.4546, 0.2033, 0.8082], ["Hf", 0.7452, 0.2088, 0.7564], ["O", 0.824, 0.82, 0.9146], ["Hf", 0.0256, 0.1775, 0.6902], ["O", 0.8264, 0.6656, 0.6596], ["O", 0.9957, 0.5025, 0.6587], ["O", 0.9647, 0.8364, 0.7612], ["O", 0.0935, 0.0248, 0.9036], ["O", 0.3221, 0.0727, 0.7157], ["O", 0.2968, 0.1773, 0.9605], ["Hf", 0.2227, 0.0398, 0.8659], ["O", 0.2217, 0.886, 0.9026], ["N", 0.2539, 0.9994, 0.7907], ["N", 0.1386, 0.8392, 0.8448], ["N", 0.5074, 0.6518, 0.9062], ["Hf", 0.4639, 0.7426, 0.7438], ["N", 0.6969, 0.8477, 0.8491], ["O", 0.6838, 0.8817, 0.7293], ["Hf", 0.0421, 0.4791, 0.808], ["N", 0.4377, 0.0407, 0.839], ["O", 0.9967, 0.2573, 0.9128], ["O", 0.7238, 0.5523, 0.7802]]}, "structure_after_r2scan": {"lattice_angstrom": [[9.228, 5.328, 0.0], [-9.228, 5.328, 0.0], [0.0, 0.0, 44.024]], "sites_fractional": [["Si", 0.9998, 0.4997, 0.6206], ["Si", 0.166, 0.8289, 0.6224], ["Si", 0.0036, 0.0001, 0.6216], ["Si", 0.1662, 0.3315, 0.6214], ["Si", 0.329, 0.6622, 0.6234], ["Si", 0.3286, 0.1613, 0.6222], ["Si", 0.5016, 0.5027, 0.6223], ["Si", 0.6669, 0.8349, 0.6244], ["Si", 0.5004, 0.001, 0.6234], ["Si", 0.6688, 0.3345, 0.6217], ["Si", 0.8329, 0.6682, 0.6227], ["Si", 0.8361, 0.1662, 0.624], ["C", 0.1667, 0.6644, 0.6075], ["C", 0.3336, 0.998, 0.6084], ["C", 0.1674, 0.1657, 0.607], ["C", 0.3347, 0.5003, 0.6082], ["C", 0.4979, 0.8321, 0.61], ["C", 0.4989, 0.3323, 0.6096], ["C", 0.6667, 0.6682, 0.6084], ["C", 0.8346, 0.9996, 0.6091], ["C", 0.6683, 0.1667, 0.6088], ["C", 0.833, 0.5013, 0.608], ["C", 0.0003, 0.8321, 0.6081], ["C", 0.9989, 0.3325, 0.6078], ["Si", 0.1671, 0.6663, 0.5651], ["Si", 0.3334, 0.9994, 0.5655], ["Si", 0.1669, 0.1663, 0.5649], ["Si", 0.3338, 0.5005, 0.5654], ["Si", 0.4993, 0.8328, 0.5662], ["Si", 0.4994, 0.333, 0.5657], ["Si", 0.6666, 0.6674, 0.5656], ["Si", 0.8333, 0.9999, 0.5658], ["Si", 0.6672, 0.1665, 0.5657], ["Si", 0.8332, 0.5003, 0.5652], ["Si", 0.9998, 0.833, 0.5654], ["Si", 0.9993, 0.3326, 0.5653], ["C", 0.1667, 0.5, 0.5511], ["C", 0.3333, 0.8333, 0.5511], ["C", 0.1667, 1.0, 0.5511], ["C", 0.3333, 0.3333, 0.5511], ["C", 0.5, 0.6667, 0.5511], ["C", 0.5, 0.1667, 0.5511], ["C", 0.6667, 0.5, 0.5511], ["C", 0.8333, 0.8333, 0.5511], ["C", 0.6667, 1.0, 0.5511], ["C", 0.8333, 0.3333, 0.5511], ["C", 0.0, 0.6667, 0.5511], ["C", 0.0, 0.1667, 0.5511], ["Si", 0.1667, 0.5, 0.5081], ["Si", 0.3333, 0.8333, 0.5081], ["Si", 0.1667, 1.0, 0.5081], ["Si", 0.3333, 0.3333, 0.5081], ["Si", 0.5, 0.6667, 0.5081], ["Si", 0.5, 0.1667, 0.5081], ["Si", 0.6667, 0.5, 0.5081], ["Si", 0.8333, 0.8333, 0.5081], ["Si", 0.6667, 1.0, 0.5081], ["Si", 0.8333, 0.3333, 0.5081], ["Si", 0.0, 0.6667, 0.5081], ["Si", 0.0, 0.1667, 0.5081], ["C", 0.1667, 0.6667, 0.4938], ["C", 0.3333, 0.0, 0.4938], ["C", 0.1667, 0.1667, 0.4938], ["C", 0.3333, 0.5, 0.4938], ["C", 0.5, 0.8333, 0.4938], ["C", 0.5, 0.3333, 0.4938], ["C", 0.6667, 0.6667, 0.4938], ["C", 0.8333, 0.0, 0.4938], ["C", 0.6667, 0.1667, 0.4938], ["C", 0.8333, 0.5, 0.4938], ["C", 0.0, 0.8333, 0.4938], ["C", 0.0, 0.3333, 0.4938], ["Si", 0.1667, 0.6667, 0.4509], ["Si", 0.3333, 0.0, 0.4509], ["Si", 0.1667, 0.1667, 0.4509], ["Si", 0.3333, 0.5, 0.4509], ["Si", 0.5, 0.8333, 0.4509], ["Si", 0.5, 0.3333, 0.4509], ["Si", 0.6667, 0.6667, 0.4509], ["Si", 0.8333, 0.0, 0.4509], ["Si", 0.6667, 0.1667, 0.4509], ["Si", 0.8333, 0.5, 0.4509], ["Si", 0.0, 0.8333, 0.4509], ["Si", 0.0, 0.3333, 0.4509], ["C", 1.0, 0.5, 0.4367], ["C", 0.1667, 0.8333, 0.4367], ["C", 0.0, 0.0, 0.4367], ["C", 0.1667, 0.3333, 0.4367], ["C", 0.3333, 0.6667, 0.4367], ["C", 0.3333, 0.1667, 0.4367], ["C", 0.5, 0.5, 0.4367], ["C", 0.6667, 0.8333, 0.4367], ["C", 0.5, 1.0, 0.4367], ["C", 0.6667, 0.3333, 0.4367], ["C", 0.8333, 0.6667, 0.4367], ["C", 0.8333, 0.1667, 0.4367], ["Si", 1.0, 0.5, 0.3937], ["Si", 0.1667, 0.8333, 0.3937], ["Si", 0.0, 0.0, 0.3937], ["Si", 0.1667, 0.3333, 0.3937], ["Si", 0.3333, 0.6667, 0.3937], ["Si", 0.3333, 0.1667, 0.3937], ["Si", 0.5, 0.5, 0.3937], ["Si", 0.6667, 0.8333, 0.3937], ["Si", 0.5, 1.0, 0.3937], ["Si", 0.6667, 0.3333, 0.3937], ["Si", 0.8333, 0.6667, 0.3937], ["Si", 0.8333, 0.1667, 0.3937], ["C", 0.1667, 0.6667, 0.3794], ["C", 0.3333, 0.0, 0.3794], ["C", 0.1667, 0.1667, 0.3794], ["C", 0.3333, 0.5, 0.3794], ["C", 0.5, 0.8333, 0.3794], ["C", 0.5, 0.3333, 0.3794], ["C", 0.6667, 0.6667, 0.3794], ["C", 0.8333, 0.0, 0.3794], ["C", 0.6667, 0.1667, 0.3794], ["C", 0.8333, 0.5, 0.3794], ["C", 0.0, 0.8333, 0.3794], ["C", 0.0, 0.3333, 0.3794], ["H", 0.1667, 0.6667, 0.3551], ["H", 0.3333, 0.0, 0.3551], ["H", 0.1667, 0.1667, 0.3551], ["H", 0.3333, 0.5, 0.3551], ["H", 0.5, 0.8333, 0.3551], ["H", 0.5, 0.3333, 0.3551], ["H", 0.6667, 0.6667, 0.3551], ["H", 0.8333, 0.0, 0.3551], ["H", 0.6667, 0.1667, 0.3551], ["H", 0.8333, 0.5, 0.3551], ["H", 0.0, 0.8333, 0.3551], ["H", 0.0, 0.3333, 0.3551], ["Si", 0.9997, 0.4991, 0.9993], ["Si", 0.1684, 0.833, 0.9991], ["Si", 0.0021, 0.9982, 0.9996], ["Si", 0.1664, 0.3361, 0.0011], ["Si", 0.3321, 0.6667, 0.0013], ["Si", 0.3276, 0.1683, 0.9969], ["Si", 0.497, 0.5014, 0.9985], ["Si", 0.6658, 0.8321, 0.0079], ["Si", 0.4997, 0.003, 0.9991], ["Si", 0.6676, 0.3332, 0.9987], ["Si", 0.8377, 0.6679, 0.9996], ["Si", 0.8306, 0.1649, 0.0008], ["C", 0.1658, 0.6656, 0.0143], ["C", 0.3334, 0.0032, 0.0131], ["C", 0.164, 0.1673, 0.0142], ["C", 0.333, 0.5015, 0.015], ["C", 0.4997, 0.8348, 0.0145], ["C", 0.499, 0.3335, 0.012], ["C", 0.6682, 0.6657, 0.0141], ["C", 0.8344, 0.999, 0.0141], ["C", 0.6652, 0.1662, 0.0144], ["C", 0.8335, 0.5006, 0.0138], ["C", 0.0014, 0.8335, 0.0142], ["C", 0.9983, 0.3324, 0.0145], ["Si", 0.1657, 0.6658, 0.057], ["Si", 0.3334, 0.0016, 0.0562], ["Si", 0.1665, 0.1664, 0.0569], ["Si", 0.3327, 0.4996, 0.0573], ["Si", 0.4994, 0.8337, 0.0581], ["Si", 0.4992, 0.3325, 0.0559], ["Si", 0.667, 0.6657, 0.0578], ["Si", 0.8343, 0.0003, 0.058], ["Si", 0.6658, 0.1671, 0.057], ["Si", 0.8337, 0.5001, 0.0567], ["Si", 0.001, 0.8334, 0.0569], ["Si", 0.9997, 0.3337, 0.0571], ["C", 0.1667, 0.5, 0.0714], ["C", 0.3333, 0.8333, 0.0714], ["C", 0.1667, 1.0, 0.0714], ["C", 0.3333, 0.3333, 0.0714], ["C", 0.5, 0.6667, 0.0714], ["C", 0.5, 0.1667, 0.0714], ["C", 0.6667, 0.5, 0.0714], ["C", 0.8333, 0.8333, 0.0714], ["C", 0.6667, 1.0, 0.0714], ["C", 0.8333, 0.3333, 0.0714], ["C", 0.0, 0.6667, 0.0714], ["C", 0.0, 0.1667, 0.0714], ["Si", 0.1667, 0.5, 0.1144], ["Si", 0.3333, 0.8333, 0.1144], ["Si", 0.1667, 1.0, 0.1144], ["Si", 0.3333, 0.3333, 0.1144], ["Si", 0.5, 0.6667, 0.1144], ["Si", 0.5, 0.1667, 0.1144], ["Si", 0.6667, 0.5, 0.1144], ["Si", 0.8333, 0.8333, 0.1144], ["Si", 0.6667, 1.0, 0.1144], ["Si", 0.8333, 0.3333, 0.1144], ["Si", 0.0, 0.6667, 0.1144], ["Si", 0.0, 0.1667, 0.1144], ["C", 0.1667, 0.6667, 0.1287], ["C", 0.3333, 0.0, 0.1287], ["C", 0.1667, 0.1667, 0.1287], ["C", 0.3333, 0.5, 0.1287], ["C", 0.5, 0.8333, 0.1287], ["C", 0.5, 0.3333, 0.1287], ["C", 0.6667, 0.6667, 0.1287], ["C", 0.8333, 0.0, 0.1287], ["C", 0.6667, 0.1667, 0.1287], ["C", 0.8333, 0.5, 0.1287], ["C", 0.0, 0.8333, 0.1287], ["C", 0.0, 0.3333, 0.1287], ["Si", 0.1667, 0.6667, 0.1716], ["Si", 0.3333, 0.0, 0.1716], ["Si", 0.1667, 0.1667, 0.1716], ["Si", 0.3333, 0.5, 0.1716], ["Si", 0.5, 0.8333, 0.1716], ["Si", 0.5, 0.3333, 0.1716], ["Si", 0.6667, 0.6667, 0.1716], ["Si", 0.8333, 0.0, 0.1716], ["Si", 0.6667, 0.1667, 0.1716], ["Si", 0.8333, 0.5, 0.1716], ["Si", 0.0, 0.8333, 0.1716], ["Si", 0.0, 0.3333, 0.1716], ["C", 1.0, 0.5, 0.1858], ["C", 0.1667, 0.8333, 0.1858], ["C", 0.0, 0.0, 0.1858], ["C", 0.1667, 0.3333, 0.1858], ["C", 0.3333, 0.6667, 0.1858], ["C", 0.3333, 0.1667, 0.1858], ["C", 0.5, 0.5, 0.1858], ["C", 0.6667, 0.8333, 0.1858], ["C", 0.5, 1.0, 0.1858], ["C", 0.6667, 0.3333, 0.1858], ["C", 0.8333, 0.6667, 0.1858], ["C", 0.8333, 0.1667, 0.1858], ["Si", 1.0, 0.5, 0.2288], ["Si", 0.1667, 0.8333, 0.2288], ["Si", 0.0, 0.0, 0.2288], ["Si", 0.1667, 0.3333, 0.2288], ["Si", 0.3333, 0.6667, 0.2288], ["Si", 0.3333, 0.1667, 0.2288], ["Si", 0.5, 0.5, 0.2288], ["Si", 0.6667, 0.8333, 0.2288], ["Si", 0.5, 1.0, 0.2288], ["Si", 0.6667, 0.3333, 0.2288], ["Si", 0.8333, 0.6667, 0.2288], ["Si", 0.8333, 0.1667, 0.2288], ["C", 0.1667, 0.6667, 0.2431], ["C", 0.3333, 0.0, 0.2431], ["C", 0.1667, 0.1667, 0.2431], ["C", 0.3333, 0.5, 0.2431], ["C", 0.5, 0.8333, 0.2431], ["C", 0.5, 0.3333, 0.2431], ["C", 0.6667, 0.6667, 0.2431], ["C", 0.8333, 0.0, 0.2431], ["C", 0.6667, 0.1667, 0.2431], ["C", 0.8333, 0.5, 0.2431], ["C", 0.0, 0.8333, 0.2431], ["C", 0.0, 0.3333, 0.2431], ["H", 0.1667, 0.6667, 0.2674], ["H", 0.3333, 0.0, 0.2674], ["H", 0.1667, 0.1667, 0.2674], ["H", 0.3333, 0.5, 0.2674], ["H", 0.5, 0.8333, 0.2674], ["H", 0.5, 0.3333, 0.2674], ["H", 0.6667, 0.6667, 0.2674], ["H", 0.8333, 0.0, 0.2674], ["H", 0.6667, 0.1667, 0.2674], ["H", 0.8333, 0.5, 0.2674], ["H", 0.0, 0.8333, 0.2674], ["H", 0.0, 0.3333, 0.2674], ["O", 0.407, 0.3375, 0.7839], ["Hf", 0.8826, 0.9662, 0.7521], ["Hf", 0.0207, 0.8258, 0.9314], ["Hf", 0.663, 0.6128, 0.9298], ["Hf", 0.1456, 0.9521, 0.6894], ["Hf", 0.7818, 0.4813, 0.8677], ["O", 0.0045, 0.9953, 0.962], ["Hf", 0.1969, 0.2779, 0.8032], ["N", 0.1703, 0.8273, 0.9607], ["O", 0.2634, 0.5979, 0.7199], ["O", 0.7611, 0.617, 0.7238], ["Hf", 0.4974, 0.2087, 0.6896], ["Hf", 0.8528, 0.822, 0.8691], ["O", 0.9526, 0.6578, 0.8986], ["N", 0.8302, 0.6644, 0.8398], ["N", 0.8416, 0.1671, 0.664], ["O", 0.3002, 0.6886, 0.846], ["N", 0.0078, 0.9854, 0.8433], ["N", 0.1914, 0.316, 0.718], ["O", 0.1746, 0.3482, 0.9636], ["Hf", 0.0863, 0.3954, 0.7413], ["N", 0.4967, 0.5263, 0.9609], ["N", 0.5383, 0.1524, 0.7701], ["O", 0.6057, 0.3397, 0.8425], ["O", 0.3755, 0.8093, 0.7753], ["N", 0.1651, 0.3267, 0.6593], ["O", 0.5129, 0.016, 0.6611], ["O", 0.4989, 0.9179, 0.8948], ["O", 0.4824, 0.5451, 0.8444], ["O", 0.6747, 0.3379, 0.6597], ["Hf", 0.3644, 0.9787, 0.7521], ["N", 0.6577, 0.1905, 0.7113], ["O", 0.4992, 0.5905, 0.7173], ["Hf", 0.4493, 0.3783, 0.8744], ["O", 0.8416, 0.6761, 0.9622], ["N", 0.1613, 0.8153, 0.6608], ["Hf", 0.856, 0.0403, 0.8212], ["O", 0.5038, 0.3574, 0.7145], ["N", 0.0288, 0.2751, 0.8303], ["O", 0.3384, 0.6794, 0.9639], ["O", 0.4937, 0.9873, 0.9623], ["O", 0.7621, 0.1096, 0.8541], ["O", 0.7571, 0.0438, 0.7807], ["Hf", 0.65, 0.9916, 0.6911], ["Hf", 0.6815, 0.6827, 0.6877], ["Hf", 0.5747, 0.1139, 0.8748], ["O", 0.993, 0.4845, 0.9621], ["N", 0.6397, 0.4756, 0.8973], ["Hf", 0.8371, 0.336, 0.6876], ["O", 0.0383, 0.1059, 0.7834], ["O", 0.0009, 0.9897, 0.7143], ["N", 0.1904, 0.4501, 0.7832], ["O", 0.2896, 0.3396, 0.9063], ["O", 0.3059, 0.6401, 0.6613], ["O", 0.8159, 0.8509, 0.7958], ["Hf", 0.9254, 0.6304, 0.7494], ["O", 0.4697, 0.8997, 0.7208], ["O", 0.5076, 0.5163, 0.6606], ["Hf", 0.3408, 0.8414, 0.9349], ["O", 0.2518, 0.6418, 0.9088], ["Hf", 0.6596, 0.6544, 0.814], ["Hf", 0.8421, 0.3157, 0.9392], ["N", 0.6662, 0.841, 0.6636], ["Hf", 0.4919, 0.7366, 0.8693], ["Hf", 0.3188, 0.469, 0.6878], ["Hf", 0.0238, 0.8493, 0.8067], ["Hf", 0.1397, 0.6871, 0.8765], ["Hf", 0.9367, 0.278, 0.8724], ["O", 0.0231, 0.0079, 0.6589], ["O", 0.5369, 0.6425, 0.7753], ["Hf", 0.3166, 0.8539, 0.8167], ["O", 0.1155, 0.7834, 0.7201], ["N", 0.773, 0.2998, 0.8941], ["Hf", 0.3372, 0.5254, 0.9332], ["O", 0.6872, 0.3302, 0.9619], ["O", 0.3203, 0.1436, 0.6598], ["O", 0.9912, 0.4891, 0.8557], ["O", 0.8942, 0.3716, 0.7768], ["O", 0.0454, 0.6599, 0.7923], ["N", 0.898, 0.182, 0.7267], ["N", 0.9721, 0.4927, 0.7192], ["Hf", 0.1416, 0.6524, 0.6894], ["O", 0.4175, 0.1663, 0.887], ["O", 0.3012, 0.2225, 0.8398], ["Hf", 0.5555, 0.4809, 0.7516], ["Hf", 0.1393, 0.1792, 0.9344], ["O", 0.8265, 0.156, 0.9641], ["Hf", 0.4567, 0.1925, 0.8076], ["Hf", 0.7405, 0.1927, 0.7562], ["O", 0.8216, 0.8095, 0.915], ["Hf", 0.0229, 0.1683, 0.6895], ["O", 0.8216, 0.6695, 0.6598], ["O", 0.994, 0.5005, 0.6583], ["O", 0.9725, 0.8304, 0.761], ["O", 0.0906, 0.0159, 0.9042], ["O", 0.3244, 0.0617, 0.7148], ["O", 0.2977, 0.1717, 0.9606], ["Hf", 0.2139, 0.0278, 0.8666], ["O", 0.2174, 0.8742, 0.903], ["N", 0.2565, 0.9896, 0.7917], ["N", 0.1497, 0.8334, 0.8451], ["N", 0.5087, 0.6381, 0.9058], ["Hf", 0.4628, 0.7321, 0.7436], ["N", 0.6896, 0.8308, 0.8475], ["O", 0.6895, 0.8586, 0.7261], ["Hf", 0.0442, 0.4676, 0.8082], ["N", 0.4666, 0.0346, 0.8356], ["O", 0.0004, 0.2528, 0.9133], ["O", 0.7254, 0.5409, 0.7799]]}, "definitions": "The barrier for holes is the channel's valence edge less the insulator's, and that for electrons is the insulator's conduction edge less the channel's. By our own rule, the glass's valence edge passes over one filled level for every 20 anions, which in oxides usually puts it 0.2 to 0.7 eV under the highest, and with nitrogen can put it further. Its conduction edge passes over up to as many empty levels that are spread over fewer than ten atoms.", "run_times": ["r²SCAN and HSE06 on the channel's crystal (8 atoms): 8 s on 16 vCPUs (Intel Xeon).", "melt, quench and vibrations of the glass with PET-MAD, 6 runs (104 atoms): 945 to 2,884 s each on 4 vCPUs (AMD EPYC, Intel Xeon).", "r²SCAN relaxation of the glass in the DFT code, 6 runs (104 atoms): 218 to 362 s each on 16 vCPUs (AMD EPYC, Intel Xeon).", "levels of the glass in the DFT code, once with HSE06 and twice with dielectric-dependent PBE0, 6 runs (104 atoms): 527 to 971 s each on 16 vCPUs (AMD EPYC, Intel Xeon).", "melt and quench of the insulator on the channel with PET-MAD, 10 runs (277 atoms): 657 to 1,620 s each on 16 vCPUs (AMD EPYC, Intel Xeon).", "r²SCAN relaxation of the stack in the DFT code, 10 runs (373 atoms): 252 to 827 s each on 16 vCPUs (AMD EPYC, Intel Xeon)."]}